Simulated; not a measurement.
{"material": "amorphous Dy₂Zn₂O₅ on GaN", "family": "amorphous insulators on GaN and silicon carbide", "design": {"channel": "GaN", "host": "Zn", "guest": "Dy", "share": 0.5, "nitrogen": 0}, "what": "one periodic stack of amorphous Dy₂Zn₂O₅ and GaN(0001), with two interfaces", "formula": "Dy26Ga120Zn26H18N120O74", "method": "Quenched from the melt with the learned potential PET-MAD, and partly relaxed in r²SCAN (our DFT code) with the channel's inner planes held. The barriers use this stack's line-up, HSE06 edges for the channel, and dielectric-dependent PBE0 edges for the vibrating glass. The channel is two mirrored halves, whose backs are capped with hydrogen and face each other across a gap.", "check_against_measurements": {"summary": "Barriers for holes were compared with 18 photoemission values from three groups, mostly of simple oxides on GaN. A change of insulator within one group's values was 0.63 eV off, against 1.03 eV for predicting no change, but among the metal oxides alone it was hardly better than predicting no change. Barriers for electrons failed the same check (1.6 eV off, no better than no change), and oxynitrides, the interface's own dipole and the other properties are unchecked.", "properties": {"barrier for holes": {"bar": "missed, with an error in a change of 0.63 eV, where 0.5 was allowed and predicting no change gives 1.03", "least_change_taken_as_resolved": "0.65 eV"}}, "failed": {"barrier for electrons": "an error in a change of 1.63 eV, against a bar of 0.50 and 1.60 for predicting no change"}}, "known_limit": "Against 12 measured cases on GaN and SiC, ten of this method's conduction edges were within about 0.8 eV, as often high as low. MgO's was about 3 eV too low, and that of an oxide of Al and Ti 1.5 eV too high. So a change in the barrier for electrons between insulators was no better than predicting none. Where our DFT code holds a lanthanide's 4f shell in the core, it uses pslibrary's PAW files with an added f projector. That projector was set by agreement with VASP, so a repeat in VASP isn't wholly independent.", "caveats": ["The learned potential treated Dy as Y. DFT has Dy with its 4f shell in the core, so the edges leave out any 4f levels.", "By our own rule, a cell is partly crystallised if its cations' strongest Bragg peak is over half a perfect crystal's. Glassy ones have 0.15 to 0.4 of it, and some lie between.", "The hybrid's gaps of these glasses can miss those of real films by about 2 eV either way. Silica's is 9.9 eV against a measured 8.9 (Afanas'ev and Stesmans, 2000), and MgO's barriers on GaN are 2.3 eV for holes and 0.1 for electrons, against a measured 1.2 and 2.8 (Supardan and colleagues, 2019)."], "against_photoemission": "This very pair wasn't compared. In the check's ZnO on GaN, the barrier for holes is 0.71 eV below one group's measured value. This design may miss by another amount.", "quench_ps": 14.1, "partly_crystallised": false, "strongest_bragg_peak_of_the_cations": 0.202, "barriers_ev": {"electrons": 0.031, "holes": 1.177}, "r2scan_gap_at_one_k_point_ev": 2.287, "largest_force_left_ev_angstrom": 0.084, "structure_from_learned_potential": {"lattice_angstrom": [[9.567, 5.524, 0.0], [-9.567, 5.524, 0.0], [0.0, 0.0, 47.423]], "sites_fractional": [["Ga", 0.9988, 0.4979, 0.5937], ["Ga", 0.1693, 0.831, 0.5904], ["Ga", 0.9984, 0.9984, 0.591], ["Ga", 0.168, 0.3325, 0.5927], ["Ga", 0.3326, 0.6662, 0.5966], ["Ga", 0.33, 0.1632, 0.5912], ["Ga", 0.4993, 0.4956, 0.5936], ["Ga", 0.6654, 0.8329, 0.592], ["Ga", 0.4994, 0.9997, 0.5917], ["Ga", 0.6648, 0.328, 0.5904], ["Ga", 0.8318, 0.6622, 0.5896], ["Ga", 0.8314, 0.1619, 0.5898], ["N", 0.1664, 0.6615, 0.5794], ["N", 0.3332, 0.9993, 0.5777], ["N", 0.1657, 0.1667, 0.5781], ["N", 0.335, 0.5011, 0.5803], ["N", 0.4958, 0.8298, 0.5793], ["N", 0.4972, 0.331, 0.5784], ["N", 0.6635, 0.663, 0.5788], ["N", 0.8319, 0.995, 0.5771], ["N", 0.665, 0.1631, 0.5771], ["N", 0.8339, 0.496, 0.578], ["N", 0.0005, 0.8303, 0.5779], ["N", 0.0014, 0.3337, 0.5791], ["Ga", 0.1671, 0.6652, 0.5377], ["Ga", 0.3337, 0.0002, 0.5367], ["Ga", 0.1666, 0.1671, 0.537], ["Ga", 0.3339, 0.5009, 0.5382], ["Ga", 0.4986, 0.8321, 0.5378], ["Ga", 0.4995, 0.3336, 0.5371], ["Ga", 0.6655, 0.666, 0.5372], ["Ga", 0.833, 0.9989, 0.5365], ["Ga", 0.6661, 0.1659, 0.5365], ["Ga", 0.8341, 0.4993, 0.5368], ["Ga", 0.0004, 0.8333, 0.5367], ["Ga", 0.0008, 0.3341, 0.5374], ["N", 0.0, 0.5, 0.5234], ["N", 0.1667, 0.8333, 0.5234], ["N", 0.0, 0.0, 0.5234], ["N", 0.1667, 0.3333, 0.5234], ["N", 0.3333, 0.6667, 0.5234], ["N", 0.3333, 0.1667, 0.5234], ["N", 0.5, 0.5, 0.5234], ["N", 0.6667, 0.8333, 0.5234], ["N", 0.5, 0.0, 0.5234], ["N", 0.6667, 0.3333, 0.5234], ["N", 0.8333, 0.6667, 0.5234], ["N", 0.8333, 0.1667, 0.5234], ["Ga", 0.0, 0.5, 0.4821], ["Ga", 0.1667, 0.8333, 0.4821], ["Ga", 0.0, 0.0, 0.4821], ["Ga", 0.1667, 0.3333, 0.4821], ["Ga", 0.3333, 0.6667, 0.4821], ["Ga", 0.3333, 0.1667, 0.4821], ["Ga", 0.5, 0.5, 0.4821], ["Ga", 0.6667, 0.8333, 0.4821], ["Ga", 0.5, 0.0, 0.4821], ["Ga", 0.6667, 0.3333, 0.4821], ["Ga", 0.8333, 0.6667, 0.4821], ["Ga", 0.8333, 0.1667, 0.4821], ["N", 0.1667, 0.6667, 0.4686], ["N", 0.3333, 1.0, 0.4686], ["N", 0.1667, 0.1667, 0.4686], ["N", 0.3333, 0.5, 0.4686], ["N", 0.5, 0.8333, 0.4686], ["N", 0.5, 0.3333, 0.4686], ["N", 0.6667, 0.6667, 0.4686], ["N", 0.8333, 1.0, 0.4686], ["N", 0.6667, 0.1667, 0.4686], ["N", 0.8333, 0.5, 0.4686], ["N", 0.0, 0.8333, 0.4686], ["N", 1.0, 0.3333, 0.4686], ["Ga", 0.1667, 0.6667, 0.4273], ["Ga", 0.3333, 1.0, 0.4273], ["Ga", 0.1667, 0.1667, 0.4273], ["Ga", 0.3333, 0.5, 0.4273], ["Ga", 0.5, 0.8333, 0.4273], ["Ga", 0.5, 0.3333, 0.4273], ["Ga", 0.6667, 0.6667, 0.4273], ["Ga", 0.8333, 1.0, 0.4273], ["Ga", 0.6667, 0.1667, 0.4273], ["Ga", 0.8333, 0.5, 0.4273], ["Ga", 0.0, 0.8333, 0.4273], ["Ga", 1.0, 0.3333, 0.4273], ["N", 0.0, 0.5, 0.4138], ["N", 0.1667, 0.8333, 0.4138], ["N", 0.0, 0.0, 0.4138], ["N", 0.1667, 0.3333, 0.4138], ["N", 0.3333, 0.6667, 0.4138], ["N", 0.3333, 0.1667, 0.4138], ["N", 0.5, 0.5, 0.4138], ["N", 0.6667, 0.8333, 0.4138], ["N", 0.5, 0.0, 0.4138], ["N", 0.6667, 0.3333, 0.4138], ["N", 0.8333, 0.6667, 0.4138], ["N", 0.8333, 0.1667, 0.4138], ["Ga", 0.0, 0.5, 0.3726], ["Ga", 0.1667, 0.8333, 0.3726], ["Ga", 0.0, 0.0, 0.3726], ["Ga", 0.1667, 0.3333, 0.3726], ["Ga", 0.3333, 0.6667, 0.3726], ["Ga", 0.3333, 0.1667, 0.3726], ["Ga", 0.5, 0.5, 0.3726], ["Ga", 0.6667, 0.8333, 0.3726], ["Ga", 0.5, 0.0, 0.3726], ["Ga", 0.6667, 0.3333, 0.3726], ["Ga", 0.8333, 0.6667, 0.3726], ["Ga", 0.8333, 0.1667, 0.3726], ["N", 0.1667, 0.6667, 0.3591], ["N", 0.3333, 1.0, 0.3591], ["N", 0.1667, 0.1667, 0.3591], ["N", 0.3333, 0.5, 0.3591], ["N", 0.5, 0.8333, 0.3591], ["N", 0.5, 0.3333, 0.3591], ["N", 0.6667, 0.6667, 0.3591], ["N", 0.8333, 1.0, 0.3591], ["N", 0.6667, 0.1667, 0.3591], ["N", 0.8333, 0.5, 0.3591], ["N", 0.0, 0.8333, 0.3591], ["N", 1.0, 0.3333, 0.3591], ["H", 0.3333, 1.0, 0.3376], ["H", 0.1667, 0.1667, 0.3376], ["H", 0.3333, 0.5, 0.3376], ["H", 0.5, 0.8333, 0.3376], ["H", 0.6667, 0.6667, 0.3376], ["H", 0.6667, 0.1667, 0.3376], ["H", 0.8333, 0.5, 0.3376], ["H", 0.0, 0.8333, 0.3376], ["H", 1.0, 0.3333, 0.3376], ["Ga", 0.9984, 0.4981, 0.9981], ["Ga", 0.1628, 0.8319, 0.9999], ["Ga", 0.0004, 0.0004, 0.0014], ["Ga", 0.1605, 0.3291, 0.0003], ["Ga", 0.3247, 0.6619, 0.0003], ["Ga", 0.3353, 0.1727, 0.9997], ["Ga", 0.4987, 0.5013, 0.9977], ["Ga", 0.663, 0.8308, 0.0007], ["Ga", 0.4954, 0.9961, 0.9982], ["Ga", 0.6687, 0.3328, 0.998], ["Ga", 0.8286, 0.6644, 0.0001], ["Ga", 0.8317, 0.1635, 0.9992], ["N", 0.1618, 0.665, 0.0136], ["N", 0.3322, 0.0015, 0.0125], ["N", 0.1673, 0.167, 0.0141], ["N", 0.3308, 0.4975, 0.0127], ["N", 0.4941, 0.8301, 0.0129], ["N", 0.5048, 0.3378, 0.0124], ["N", 0.6618, 0.6637, 0.0137], ["N", 0.8304, 0.9976, 0.014], ["N", 0.6625, 0.1641, 0.012], ["N", 0.8317, 0.498, 0.0125], ["N", 0.9965, 0.8306, 0.0137], ["N", 0.9957, 0.3323, 0.0134], ["Ga", 0.1657, 0.6661, 0.0546], ["Ga", 0.3335, 0.0003, 0.0541], ["Ga", 0.1672, 0.1669, 0.0549], ["Ga", 0.3336, 0.4997, 0.0542], ["Ga", 0.4992, 0.8332, 0.0544], ["Ga", 0.5015, 0.3346, 0.054], ["Ga", 0.6658, 0.6659, 0.0546], ["Ga", 0.8329, 0.9999, 0.0548], ["Ga", 0.6661, 0.1665, 0.0538], ["Ga", 0.8333, 0.4994, 0.054], ["Ga", 0.9996, 0.8327, 0.0547], ["Ga", 0.9993, 0.3335, 0.0544], ["N", 0.0, 0.5, 0.0683], ["N", 0.1667, 0.8333, 0.0683], ["N", 0.0, 0.0, 0.0683], ["N", 0.1667, 0.3333, 0.0683], ["N", 0.3333, 0.6667, 0.0683], ["N", 0.3333, 0.1667, 0.0683], ["N", 0.5, 0.5, 0.0683], ["N", 0.6667, 0.8333, 0.0683], ["N", 0.5, 0.0, 0.0683], ["N", 0.6667, 0.3333, 0.0683], ["N", 0.8333, 0.6667, 0.0683], ["N", 0.8333, 0.1667, 0.0683], ["Ga", 0.0, 0.5, 0.1095], ["Ga", 0.1667, 0.8333, 0.1095], ["Ga", 0.0, 0.0, 0.1095], ["Ga", 0.1667, 0.3333, 0.1095], ["Ga", 0.3333, 0.6667, 0.1095], ["Ga", 0.3333, 0.1667, 0.1095], ["Ga", 0.5, 0.5, 0.1095], ["Ga", 0.6667, 0.8333, 0.1095], ["Ga", 0.5, 0.0, 0.1095], ["Ga", 0.6667, 0.3333, 0.1095], ["Ga", 0.8333, 0.6667, 0.1095], ["Ga", 0.8333, 0.1667, 0.1095], ["N", 0.1667, 0.6667, 0.123], ["N", 0.3333, 1.0, 0.123], ["N", 0.1667, 0.1667, 0.123], ["N", 0.3333, 0.5, 0.123], ["N", 0.5, 0.8333, 0.123], ["N", 0.5, 0.3333, 0.123], ["N", 0.6667, 0.6667, 0.123], ["N", 0.8333, 1.0, 0.123], ["N", 0.6667, 0.1667, 0.123], ["N", 0.8333, 0.5, 0.123], ["N", 0.0, 0.8333, 0.123], ["N", 1.0, 0.3333, 0.123], ["Ga", 0.1667, 0.6667, 0.1643], ["Ga", 0.3333, 1.0, 0.1643], ["Ga", 0.1667, 0.1667, 0.1643], ["Ga", 0.3333, 0.5, 0.1643], ["Ga", 0.5, 0.8333, 0.1643], ["Ga", 0.5, 0.3333, 0.1643], ["Ga", 0.6667, 0.6667, 0.1643], ["Ga", 0.8333, 1.0, 0.1643], ["Ga", 0.6667, 0.1667, 0.1643], ["Ga", 0.8333, 0.5, 0.1643], ["Ga", 0.0, 0.8333, 0.1643], ["Ga", 1.0, 0.3333, 0.1643], ["N", 0.0, 0.5, 0.1778], ["N", 0.1667, 0.8333, 0.1778], ["N", 0.0, 0.0, 0.1778], ["N", 0.1667, 0.3333, 0.1778], ["N", 0.3333, 0.6667, 0.1778], ["N", 0.3333, 0.1667, 0.1778], ["N", 0.5, 0.5, 0.1778], ["N", 0.6667, 0.8333, 0.1778], ["N", 0.5, 0.0, 0.1778], ["N", 0.6667, 0.3333, 0.1778], ["N", 0.8333, 0.6667, 0.1778], ["N", 0.8333, 0.1667, 0.1778], ["Ga", 0.0, 0.5, 0.2191], ["Ga", 0.1667, 0.8333, 0.2191], ["Ga", 0.0, 0.0, 0.2191], ["Ga", 0.1667, 0.3333, 0.2191], ["Ga", 0.3333, 0.6667, 0.2191], ["Ga", 0.3333, 0.1667, 0.2191], ["Ga", 0.5, 0.5, 0.2191], ["Ga", 0.6667, 0.8333, 0.2191], ["Ga", 0.5, 0.0, 0.2191], ["Ga", 0.6667, 0.3333, 0.2191], ["Ga", 0.8333, 0.6667, 0.2191], ["Ga", 0.8333, 0.1667, 0.2191], ["N", 0.1667, 0.6667, 0.2326], ["N", 0.3333, 1.0, 0.2326], ["N", 0.1667, 0.1667, 0.2326], ["N", 0.3333, 0.5, 0.2326], ["N", 0.5, 0.8333, 0.2326], ["N", 0.5, 0.3333, 0.2326], ["N", 0.6667, 0.6667, 0.2326], ["N", 0.8333, 1.0, 0.2326], ["N", 0.6667, 0.1667, 0.2326], ["N", 0.8333, 0.5, 0.2326], ["N", 0.0, 0.8333, 0.2326], ["N", 1.0, 0.3333, 0.2326], ["H", 0.3333, 1.0, 0.2541], ["H", 0.1667, 0.1667, 0.2541], ["H", 0.3333, 0.5, 0.2541], ["H", 0.5, 0.8333, 0.2541], ["H", 0.6667, 0.6667, 0.2541], ["H", 0.6667, 0.1667, 0.2541], ["H", 0.8333, 0.5, 0.2541], ["H", 0.0, 0.8333, 0.2541], ["H", 1.0, 0.3333, 0.2541], ["O", 0.1791, 0.8294, 0.6299], ["O", 0.8793, 0.2061, 0.7824], ["O", 0.1159, 0.0404, 0.7278], ["O", 0.1568, 0.0827, 0.8034], ["O", 0.5382, 0.8893, 0.695], ["Zn", 0.6927, 0.5958, 0.8648], ["Zn", 0.8385, 0.8442, 0.9505], ["Dy", 0.147, 0.6789, 0.9317], ["O", 0.1403, 0.4761, 0.6808], ["O", 0.7147, 0.7124, 0.6846], ["O", 0.8259, 0.143, 0.9034], ["O", 0.3067, 0.6531, 0.9605], ["Dy", 0.3804, 0.0115, 0.8685], ["Zn", 0.7369, 0.4887, 0.8095], ["O", 0.5278, 0.9322, 0.8779], ["O", 0.1458, 0.3228, 0.9618], ["O", 0.9522, 0.4478, 0.7347], ["Dy", 0.7654, 0.303, 0.714], ["O", 0.4446, 0.0401, 0.82], ["O", 0.7076, 0.4248, 0.6844], ["O", 0.197, 0.8091, 0.8409], ["O", 0.956, 0.6393, 0.9089], ["Zn", 0.1008, 0.2129, 0.7146], ["O", 0.496, 0.9804, 0.9583], ["Zn", 0.8134, 0.4864, 0.6468], ["O", 0.6155, 0.493, 0.7441], ["O", 0.5868, 0.476, 0.8321], ["O", 0.3561, 0.2014, 0.9612], ["Zn", 0.5828, 0.7486, 0.7057], ["O", 0.9038, 0.6991, 0.854], ["Dy", 0.0531, 0.6618, 0.7517], ["Dy", 0.2601, 0.0204, 0.935], ["Dy", 0.9702, 0.1185, 0.8137], ["O", 0.3184, 0.1697, 0.8578], ["Dy", 0.7523, 0.9742, 0.8736], ["O", 0.987, 0.4953, 0.6346], ["O", 0.7876, 0.1867, 0.6826], ["Dy", 0.7694, 0.7058, 0.766], ["Zn", 0.6267, 0.6648, 0.9242], ["O", 0.3973, 0.0759, 0.6871], ["Zn", 0.1573, 0.1578, 0.8757], ["O", 0.8937, 0.6326, 0.7909], ["Dy", 0.3172, 0.8086, 0.8032], ["Zn", 0.6944, 0.8282, 0.8181], ["Dy", 0.6479, 0.1165, 0.7936], ["O", 0.1649, 0.3632, 0.7396], ["Dy", 0.9985, 0.1591, 0.9333], ["O", 0.3615, 0.2273, 0.7505], ["O", 0.4615, 0.6794, 0.9144], ["Zn", 0.4828, 0.5674, 0.8186], ["Dy", 0.6537, 0.9976, 0.6554], ["O", 0.3227, 0.2979, 0.6827], ["Zn", 0.6747, 0.6763, 0.645], ["O", 0.3565, 0.6474, 0.8274], ["Dy", 0.4166, 0.713, 0.8716], ["Zn", 0.7262, 0.5727, 0.7087], ["O", 0.6596, 0.3292, 0.6287], ["Dy", 0.9757, 0.2869, 0.6571], ["O", 0.8282, 0.1538, 0.9609], ["O", 0.5052, 0.4916, 0.6345], ["O", 0.4735, 0.1475, 0.9106], ["O", 0.226, 0.7302, 0.7173], ["Dy", 0.3886, 0.2337, 0.8163], ["Zn", 0.0164, 0.37, 0.7644], ["O", 0.8259, 0.1462, 0.6277], ["O", 0.7375, 0.8443, 0.735], ["Zn", 0.2148, 0.546, 0.7189], ["Dy", 0.9706, 0.8407, 0.892], ["O", 0.808, 0.6612, 0.9611], ["Dy", 0.1497, 0.6705, 0.6641], ["O", 0.6878, 0.3381, 0.9561], ["O", 0.1826, 0.5866, 0.8871], ["O", 0.1071, 0.0485, 0.9109], ["O", 0.0825, 0.3266, 0.8359], ["Zn", 0.5616, 0.3021, 0.7564], ["Dy", 0.5258, 0.3465, 0.9319], ["O", 0.2115, 0.8648, 0.8989], ["O", 0.1759, 0.3204, 0.901], ["Zn", 0.0795, 0.677, 0.8708], ["O", 0.3139, 0.6518, 0.6359], ["Dy", 0.6695, 0.1409, 0.9326], ["O", 0.8987, 0.7082, 0.7309], ["O", 0.0317, 0.7822, 0.6785], ["O", 0.8667, 0.8796, 0.7979], ["O", 0.6588, 0.8286, 0.6308], ["O", 0.6245, 0.5177, 0.9017], ["Zn", 0.1177, 0.4021, 0.8721], ["Dy", 0.391, 0.4473, 0.7525], ["Zn", 0.1845, 0.0421, 0.7655], ["O", 0.6553, 0.8164, 0.9617], ["O", 0.7917, 0.8445, 0.909], ["O", 0.1723, 0.3275, 0.6325], ["O", 0.9717, 0.0092, 0.8569], ["Dy", 0.3024, 0.4776, 0.9357], ["O", 0.0028, 0.0029, 0.9627], ["Dy", 0.426, 0.9447, 0.7223], ["O", 0.491, 0.9106, 0.7694], ["Zn", 0.6075, 0.8455, 0.7595], ["Zn", 0.3325, 0.9926, 0.6479], ["O", 0.8304, 0.6575, 0.6293], ["Zn", 0.1582, 0.1549, 0.6502], ["Zn", 0.4891, 0.8082, 0.9469], ["O", 0.9996, 0.5135, 0.9594], ["O", 0.1764, 0.8596, 0.7774], ["O", 0.4958, 0.0058, 0.6307], ["Dy", 0.5019, 0.298, 0.6588], ["O", 0.5718, 0.6857, 0.7842], ["O", 0.4098, 0.5755, 0.7117], ["Zn", 0.8484, 0.5311, 0.9423], ["O", 0.0149, 0.1186, 0.6812], ["O", 0.3247, 0.1544, 0.6309], ["Dy", 0.028, 0.8388, 0.8173], ["O", 0.3385, 0.401, 0.7975], ["Zn", 0.2027, 0.472, 0.8098], ["Dy", 0.9361, 0.8823, 0.7021], ["Zn", 0.3063, 0.1561, 0.7105], ["O", 0.6255, 0.7384, 0.8546], ["O", 0.7345, 0.02, 0.8259], ["O", 0.1587, 0.5698, 0.7804], ["O", 0.6197, 0.3021, 0.7952], ["O", 0.5976, 0.1606, 0.7414], ["O", 0.485, 0.4965, 0.9576], ["Dy", 0.3361, 0.4952, 0.6627], ["O", 0.1678, 0.8371, 0.9611], ["Zn", 0.0019, 0.8286, 0.6418], ["O", 0.0121, 0.994, 0.6294]]}, "structure_after_r2scan": {"lattice_angstrom": [[9.567, 5.524, 0.0], [-9.567, 5.524, 0.0], [0.0, 0.0, 47.423]], "sites_fractional": [["Ga", 0.0004, 0.4992, 0.5935], ["Ga", 0.1717, 0.833, 0.5905], ["Ga", 0.0004, 0.9998, 0.5912], ["Ga", 0.17, 0.3339, 0.5929], ["Ga", 0.3342, 0.6674, 0.5963], ["Ga", 0.3322, 0.1649, 0.5915], ["Ga", 0.5014, 0.4974, 0.5938], ["Ga", 0.667, 0.8343, 0.5921], ["Ga", 0.5012, 0.0008, 0.5919], ["Ga", 0.6659, 0.3288, 0.5905], ["Ga", 0.8341, 0.664, 0.5897], ["Ga", 0.8334, 0.1636, 0.59], ["N", 0.1679, 0.6631, 0.5793], ["N", 0.3353, 0.0011, 0.5778], ["N", 0.1678, 0.168, 0.5782], ["N", 0.337, 0.5024, 0.5803], ["N", 0.4975, 0.8311, 0.5793], ["N", 0.4988, 0.3326, 0.5785], ["N", 0.6656, 0.6645, 0.5789], ["N", 0.8338, 0.9965, 0.5773], ["N", 0.6667, 0.1642, 0.5772], ["N", 0.8353, 0.4972, 0.5781], ["N", 0.0027, 0.832, 0.578], ["N", 0.0035, 0.3351, 0.5791], ["Ga", 0.1672, 0.6655, 0.5377], ["Ga", 0.3341, 0.0006, 0.5368], ["Ga", 0.1669, 0.1673, 0.5371], ["Ga", 0.3342, 0.5011, 0.5383], ["Ga", 0.4989, 0.8325, 0.5378], ["Ga", 0.4996, 0.3338, 0.5372], ["Ga", 0.6657, 0.6663, 0.5373], ["Ga", 0.8332, 0.9991, 0.5367], ["Ga", 0.6662, 0.1659, 0.5366], ["Ga", 0.8342, 0.4994, 0.5369], ["Ga", 0.0007, 0.8336, 0.5368], ["Ga", 0.0011, 0.3342, 0.5375], ["N", 0.0, 0.5, 0.5234], ["N", 0.1667, 0.8333, 0.5234], ["N", 0.0, 0.0, 0.5234], ["N", 0.1667, 0.3333, 0.5234], ["N", 0.3333, 0.6667, 0.5234], ["N", 0.3333, 0.1667, 0.5234], ["N", 0.5, 0.5, 0.5234], ["N", 0.6667, 0.8333, 0.5234], ["N", 0.5, 0.0, 0.5234], ["N", 0.6667, 0.3333, 0.5234], ["N", 0.8333, 0.6667, 0.5234], ["N", 0.8333, 0.1667, 0.5234], ["Ga", 0.0, 0.5, 0.4821], ["Ga", 0.1667, 0.8333, 0.4821], ["Ga", 0.0, 0.0, 0.4821], ["Ga", 0.1667, 0.3333, 0.4821], ["Ga", 0.3333, 0.6667, 0.4821], ["Ga", 0.3333, 0.1667, 0.4821], ["Ga", 0.5, 0.5, 0.4821], ["Ga", 0.6667, 0.8333, 0.4821], ["Ga", 0.5, 0.0, 0.4821], ["Ga", 0.6667, 0.3333, 0.4821], ["Ga", 0.8333, 0.6667, 0.4821], ["Ga", 0.8333, 0.1667, 0.4821], ["N", 0.1667, 0.6667, 0.4686], ["N", 0.3333, 1.0, 0.4686], ["N", 0.1667, 0.1667, 0.4686], ["N", 0.3333, 0.5, 0.4686], ["N", 0.5, 0.8333, 0.4686], ["N", 0.5, 0.3333, 0.4686], ["N", 0.6667, 0.6667, 0.4686], ["N", 0.8333, 1.0, 0.4686], ["N", 0.6667, 0.1667, 0.4686], ["N", 0.8333, 0.5, 0.4686], ["N", 0.0, 0.8333, 0.4686], ["N", 1.0, 0.3333, 0.4686], ["Ga", 0.1667, 0.6667, 0.4273], ["Ga", 0.3333, 1.0, 0.4273], ["Ga", 0.1667, 0.1667, 0.4273], ["Ga", 0.3333, 0.5, 0.4273], ["Ga", 0.5, 0.8333, 0.4273], ["Ga", 0.5, 0.3333, 0.4273], ["Ga", 0.6667, 0.6667, 0.4273], ["Ga", 0.8333, 1.0, 0.4273], ["Ga", 0.6667, 0.1667, 0.4273], ["Ga", 0.8333, 0.5, 0.4273], ["Ga", 0.0, 0.8333, 0.4273], ["Ga", 1.0, 0.3333, 0.4273], ["N", 0.0, 0.5, 0.4138], ["N", 0.1667, 0.8333, 0.4138], ["N", 0.0, 0.0, 0.4138], ["N", 0.1667, 0.3333, 0.4138], ["N", 0.3333, 0.6667, 0.4138], ["N", 0.3333, 0.1667, 0.4138], ["N", 0.5, 0.5, 0.4138], ["N", 0.6667, 0.8333, 0.4138], ["N", 0.5, 0.0, 0.4138], ["N", 0.6667, 0.3333, 0.4138], ["N", 0.8333, 0.6667, 0.4138], ["N", 0.8333, 0.1667, 0.4138], ["Ga", 0.0, 0.5, 0.3726], ["Ga", 0.1667, 0.8333, 0.3726], ["Ga", 0.0, 0.0, 0.3726], ["Ga", 0.1667, 0.3333, 0.3726], ["Ga", 0.3333, 0.6667, 0.3726], ["Ga", 0.3333, 0.1667, 0.3726], ["Ga", 0.5, 0.5, 0.3726], ["Ga", 0.6667, 0.8333, 0.3726], ["Ga", 0.5, 0.0, 0.3726], ["Ga", 0.6667, 0.3333, 0.3726], ["Ga", 0.8333, 0.6667, 0.3726], ["Ga", 0.8333, 0.1667, 0.3726], ["N", 0.1667, 0.6667, 0.3591], ["N", 0.3333, 1.0, 0.3591], ["N", 0.1667, 0.1667, 0.3591], ["N", 0.3333, 0.5, 0.3591], ["N", 0.5, 0.8333, 0.3591], ["N", 0.5, 0.3333, 0.3591], ["N", 0.6667, 0.6667, 0.3591], ["N", 0.8333, 1.0, 0.3591], ["N", 0.6667, 0.1667, 0.3591], ["N", 0.8333, 0.5, 0.3591], ["N", 0.0, 0.8333, 0.3591], ["N", 1.0, 0.3333, 0.3591], ["H", 0.3333, 1.0, 0.3376], ["H", 0.1667, 0.1667, 0.3376], ["H", 0.3333, 0.5, 0.3376], ["H", 0.5, 0.8333, 0.3376], ["H", 0.6667, 0.6667, 0.3376], ["H", 0.6667, 0.1667, 0.3376], ["H", 0.8333, 0.5, 0.3376], ["H", 0.0, 0.8333, 0.3376], ["H", 1.0, 0.3333, 0.3376], ["Ga", 0.0, 0.501, 0.9982], ["Ga", 0.1652, 0.8347, 0.9997], ["Ga", 0.0026, 0.0035, 0.0016], ["Ga", 0.1625, 0.3321, 0.0003], ["Ga", 0.3263, 0.6643, 0.0003], ["Ga", 0.3372, 0.1752, 0.9996], ["Ga", 0.5003, 0.5032, 0.998], ["Ga", 0.6645, 0.8325, 0.0008], ["Ga", 0.4974, 0.9988, 0.9983], ["Ga", 0.6706, 0.3358, 0.9983], ["Ga", 0.8304, 0.6674, 0.0003], ["Ga", 0.8338, 0.1656, 0.9994], ["N", 0.1637, 0.6676, 0.0136], ["N", 0.3341, 0.004, 0.0124], ["N", 0.1698, 0.1703, 0.014], ["N", 0.3327, 0.5001, 0.0127], ["N", 0.4958, 0.8325, 0.0128], ["N", 0.5065, 0.34, 0.0125], ["N", 0.6633, 0.6657, 0.0138], ["N", 0.8318, 0.9994, 0.0141], ["N", 0.6645, 0.1668, 0.012], ["N", 0.8334, 0.5007, 0.0126], ["N", 0.999, 0.8333, 0.0137], ["N", 0.9975, 0.3349, 0.0134], ["Ga", 0.1658, 0.6665, 0.0545], ["Ga", 0.3337, 0.0007, 0.054], ["Ga", 0.1675, 0.1675, 0.0549], ["Ga", 0.3337, 0.5, 0.0542], ["Ga", 0.4993, 0.8334, 0.0544], ["Ga", 0.5016, 0.3349, 0.0541], ["Ga", 0.6658, 0.666, 0.0547], ["Ga", 0.833, 0.0001, 0.0549], ["Ga", 0.6662, 0.1668, 0.0539], ["Ga", 0.8335, 0.4998, 0.0541], ["Ga", 0.9999, 0.833, 0.0547], ["Ga", 0.9996, 0.3339, 0.0544], ["N", 0.0, 0.5, 0.0683], ["N", 0.1667, 0.8333, 0.0683], ["N", 0.0, 0.0, 0.0683], ["N", 0.1667, 0.3333, 0.0683], ["N", 0.3333, 0.6667, 0.0683], ["N", 0.3333, 0.1667, 0.0683], ["N", 0.5, 0.5, 0.0683], ["N", 0.6667, 0.8333, 0.0683], ["N", 0.5, 0.0, 0.0683], ["N", 0.6667, 0.3333, 0.0683], ["N", 0.8333, 0.6667, 0.0683], ["N", 0.8333, 0.1667, 0.0683], ["Ga", 0.0, 0.5, 0.1095], ["Ga", 0.1667, 0.8333, 0.1095], ["Ga", 0.0, 0.0, 0.1095], ["Ga", 0.1667, 0.3333, 0.1095], ["Ga", 0.3333, 0.6667, 0.1095], ["Ga", 0.3333, 0.1667, 0.1095], ["Ga", 0.5, 0.5, 0.1095], ["Ga", 0.6667, 0.8333, 0.1095], ["Ga", 0.5, 0.0, 0.1095], ["Ga", 0.6667, 0.3333, 0.1095], ["Ga", 0.8333, 0.6667, 0.1095], ["Ga", 0.8333, 0.1667, 0.1095], ["N", 0.1667, 0.6667, 0.123], ["N", 0.3333, 1.0, 0.123], ["N", 0.1667, 0.1667, 0.123], ["N", 0.3333, 0.5, 0.123], ["N", 0.5, 0.8333, 0.123], ["N", 0.5, 0.3333, 0.123], ["N", 0.6667, 0.6667, 0.123], ["N", 0.8333, 1.0, 0.123], ["N", 0.6667, 0.1667, 0.123], ["N", 0.8333, 0.5, 0.123], ["N", 0.0, 0.8333, 0.123], ["N", 1.0, 0.3333, 0.123], ["Ga", 0.1667, 0.6667, 0.1643], ["Ga", 0.3333, 1.0, 0.1643], ["Ga", 0.1667, 0.1667, 0.1643], ["Ga", 0.3333, 0.5, 0.1643], ["Ga", 0.5, 0.8333, 0.1643], ["Ga", 0.5, 0.3333, 0.1643], ["Ga", 0.6667, 0.6667, 0.1643], ["Ga", 0.8333, 1.0, 0.1643], ["Ga", 0.6667, 0.1667, 0.1643], ["Ga", 0.8333, 0.5, 0.1643], ["Ga", 0.0, 0.8333, 0.1643], ["Ga", 1.0, 0.3333, 0.1643], ["N", 0.0, 0.5, 0.1778], ["N", 0.1667, 0.8333, 0.1778], ["N", 0.0, 0.0, 0.1778], ["N", 0.1667, 0.3333, 0.1778], ["N", 0.3333, 0.6667, 0.1778], ["N", 0.3333, 0.1667, 0.1778], ["N", 0.5, 0.5, 0.1778], ["N", 0.6667, 0.8333, 0.1778], ["N", 0.5, 0.0, 0.1778], ["N", 0.6667, 0.3333, 0.1778], ["N", 0.8333, 0.6667, 0.1778], ["N", 0.8333, 0.1667, 0.1778], ["Ga", 0.0, 0.5, 0.2191], ["Ga", 0.1667, 0.8333, 0.2191], ["Ga", 0.0, 0.0, 0.2191], ["Ga", 0.1667, 0.3333, 0.2191], ["Ga", 0.3333, 0.6667, 0.2191], ["Ga", 0.3333, 0.1667, 0.2191], ["Ga", 0.5, 0.5, 0.2191], ["Ga", 0.6667, 0.8333, 0.2191], ["Ga", 0.5, 0.0, 0.2191], ["Ga", 0.6667, 0.3333, 0.2191], ["Ga", 0.8333, 0.6667, 0.2191], ["Ga", 0.8333, 0.1667, 0.2191], ["N", 0.1667, 0.6667, 0.2326], ["N", 0.3333, 1.0, 0.2326], ["N", 0.1667, 0.1667, 0.2326], ["N", 0.3333, 0.5, 0.2326], ["N", 0.5, 0.8333, 0.2326], ["N", 0.5, 0.3333, 0.2326], ["N", 0.6667, 0.6667, 0.2326], ["N", 0.8333, 1.0, 0.2326], ["N", 0.6667, 0.1667, 0.2326], ["N", 0.8333, 0.5, 0.2326], ["N", 0.0, 0.8333, 0.2326], ["N", 1.0, 0.3333, 0.2326], ["H", 0.3333, 1.0, 0.2541], ["H", 0.1667, 0.1667, 0.2541], ["H", 0.3333, 0.5, 0.2541], ["H", 0.5, 0.8333, 0.2541], ["H", 0.6667, 0.6667, 0.2541], ["H", 0.6667, 0.1667, 0.2541], ["H", 0.8333, 0.5, 0.2541], ["H", 0.0, 0.8333, 0.2541], ["H", 1.0, 0.3333, 0.2541], ["O", 0.1844, 0.8345, 0.6299], ["O", 0.8922, 0.2171, 0.7833], ["O", 0.1267, 0.0524, 0.7277], ["O", 0.1615, 0.0862, 0.8034], ["O", 0.5491, 0.8967, 0.6955], ["Zn", 0.6994, 0.6041, 0.8647], ["Zn", 0.8434, 0.8518, 0.951], ["Dy", 0.15, 0.6825, 0.9314], ["O", 0.1465, 0.4824, 0.6809], ["O", 0.7288, 0.7217, 0.6843], ["O", 0.8351, 0.1575, 0.9041], ["O", 0.3102, 0.6578, 0.9605], ["Dy", 0.3884, 0.0191, 0.8675], ["Zn", 0.7485, 0.4948, 0.8091], ["O", 0.5368, 0.9423, 0.8781], ["O", 0.1509, 0.3301, 0.9617], ["O", 0.9583, 0.4538, 0.7351], ["Dy", 0.7724, 0.3092, 0.7141], ["O", 0.4552, 0.0456, 0.8198], ["O", 0.7179, 0.4311, 0.684], ["O", 0.2087, 0.8199, 0.8404], ["O", 0.9605, 0.6501, 0.9094], ["Zn", 0.1178, 0.2272, 0.7138], ["O", 0.5004, 0.9871, 0.9582], ["Zn", 0.817, 0.4874, 0.6464], ["O", 0.6292, 0.4939, 0.7425], ["O", 0.6019, 0.497, 0.8306], ["O", 0.3628, 0.2051, 0.9613], ["Zn", 0.5962, 0.7563, 0.7055], ["O", 0.9154, 0.7114, 0.8541], ["Dy", 0.063, 0.6687, 0.7518], ["Dy", 0.2724, 0.0255, 0.9345], ["Dy", 0.9828, 0.1313, 0.8144], ["O", 0.3283, 0.1793, 0.857], ["Dy", 0.7622, 0.9887, 0.8747], ["O", 0.992, 0.4988, 0.6346], ["O", 0.7938, 0.1916, 0.6829], ["Dy", 0.7743, 0.7079, 0.7653], ["Zn", 0.6349, 0.6761, 0.924], ["O", 0.4102, 0.0854, 0.6875], ["Zn", 0.1701, 0.1687, 0.8763], ["O", 0.9044, 0.6414, 0.7906], ["Dy", 0.3273, 0.8173, 0.8027], ["Zn", 0.7197, 0.843, 0.8223], ["Dy", 0.6581, 0.1226, 0.7934], ["O", 0.1792, 0.3763, 0.7392], ["Dy", 0.0051, 0.166, 0.9334], ["O", 0.3724, 0.2327, 0.7515], ["O", 0.4684, 0.6883, 0.9143], ["Zn", 0.495, 0.58, 0.8153], ["Dy", 0.6596, 0.0026, 0.6555], ["O", 0.3268, 0.3027, 0.6834], ["Zn", 0.682, 0.6813, 0.6451], ["O", 0.3757, 0.6608, 0.8263], ["Dy", 0.4259, 0.7237, 0.8714], ["Zn", 0.7441, 0.5829, 0.708], ["O", 0.6614, 0.3307, 0.6287], ["Dy", 0.9817, 0.2907, 0.6575], ["O", 0.8321, 0.1575, 0.9612], ["O", 0.5102, 0.4956, 0.6348], ["O", 0.4813, 0.1547, 0.9104], ["O", 0.2383, 0.7388, 0.7183], ["Dy", 0.3944, 0.2402, 0.8151], ["Zn", 0.0282, 0.3786, 0.7643], ["O", 0.8308, 0.1517, 0.6279], ["O", 0.7514, 0.8541, 0.7349], ["Zn", 0.2286, 0.5563, 0.7185], ["Dy", 0.98, 0.8528, 0.8919], ["O", 0.8117, 0.6682, 0.9615], ["Dy", 0.154, 0.6734, 0.6632], ["O", 0.6906, 0.3439, 0.9562], ["O", 0.19, 0.596, 0.8869], ["O", 0.1197, 0.0587, 0.9114], ["O", 0.0952, 0.3377, 0.8362], ["Zn", 0.5729, 0.3069, 0.7569], ["Dy", 0.5305, 0.3525, 0.9317], ["O", 0.2182, 0.8708, 0.8982], ["O", 0.1844, 0.3293, 0.9013], ["Zn", 0.0888, 0.6888, 0.8705], ["O", 0.3159, 0.6542, 0.6356], ["Dy", 0.6759, 0.1502, 0.9329], ["O", 0.9111, 0.719, 0.7311], ["O", 0.0431, 0.7926, 0.679], ["O", 0.8676, 0.8804, 0.798], ["O", 0.6627, 0.8325, 0.631], ["O", 0.6297, 0.5269, 0.9017], ["Zn", 0.1269, 0.4116, 0.8724], ["Dy", 0.4072, 0.4584, 0.7518], ["Zn", 0.1943, 0.0503, 0.7653], ["O", 0.6567, 0.8181, 0.9617], ["O", 0.8035, 0.8603, 0.9098], ["O", 0.1776, 0.3314, 0.6325], ["O", 0.9793, 0.0203, 0.8577], ["Dy", 0.31, 0.4855, 0.9359], ["O", 0.007, 0.0105, 0.9631], ["Dy", 0.4367, 0.9518, 0.7226], ["O", 0.5031, 0.9176, 0.7695], ["Zn", 0.6131, 0.8444, 0.7593], ["Zn", 0.3379, 0.9982, 0.6484], ["O", 0.8365, 0.6609, 0.6293], ["Zn", 0.1634, 0.1585, 0.6502], ["Zn", 0.4923, 0.8149, 0.9467], ["O", 0.0016, 0.5197, 0.9596], ["O", 0.1852, 0.8673, 0.7775], ["O", 0.4999, 0.0079, 0.6309], ["Dy", 0.5077, 0.3047, 0.6595], ["O", 0.5582, 0.6635, 0.7767], ["O", 0.4215, 0.5816, 0.7099], ["Zn", 0.8523, 0.5399, 0.9422], ["O", 0.0227, 0.1274, 0.6811], ["O", 0.3307, 0.1596, 0.6313], ["Dy", 0.0369, 0.8443, 0.8164], ["O", 0.3439, 0.4035, 0.7973], ["Zn", 0.2156, 0.4818, 0.8096], ["Dy", 0.9459, 0.8935, 0.7026], ["Zn", 0.3179, 0.1632, 0.7112], ["O", 0.6377, 0.7522, 0.8567], ["O", 0.7493, 0.033, 0.827], ["O", 0.1666, 0.5797, 0.7812], ["O", 0.6278, 0.3073, 0.7962], ["O", 0.6099, 0.1658, 0.7422], ["O", 0.4877, 0.4989, 0.9579], ["Dy", 0.342, 0.5009, 0.6629], ["O", 0.1746, 0.8422, 0.9609], ["Zn", 0.007, 0.8326, 0.6423], ["O", 0.0165, 0.9976, 0.6295]]}, "definitions": "The barrier for holes is the channel's valence edge less the insulator's, and that for electrons is the insulator's conduction edge less the channel's. By our own rule, the glass's valence edge passes over one filled level for every 20 anions, which in oxides usually puts it 0.2 to 0.7 eV under the highest, and with nitrogen can put it further. Its conduction edge passes over up to as many empty levels that are spread over fewer than ten atoms.", "run_times": ["r²SCAN and HSE06 on the channel's crystal in our DFT code (4 atoms): 11 s on 16 vCPUs (Intel Xeon).", "melt, quench and vibrations of the glass with PET-MAD, 6 runs (117 atoms): 1,708 to 1,811 s each on 4 vCPUs (AMD EPYC).", "r²SCAN relaxation of the glass in our DFT code, 6 runs (117 atoms): 115 to 1,409 s each on 16 vCPUs (AMD EPYC).", "levels of the glass in our DFT code, once with HSE06 and twice with dielectric-dependent PBE0, 6 runs (117 atoms): 348 to 911 s each on 16 vCPUs (AMD EPYC, Intel Xeon).", "melt and quench of the insulator on the channel with PET-MAD, 10 runs (294 atoms): 773 to 1,813 s each on 16 vCPUs (AMD EPYC, Intel Xeon).", "r²SCAN relaxation of the stack in our DFT code, 10 runs (384 atoms): 349 to 918 s each on 16 vCPUs (AMD EPYC)."]}